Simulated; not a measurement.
{"fragment": "Ni(CH3NC(CH3)NCH2)", "formula": "NiC4H8N2", "face": "Ni₂Al₃(10-11)", "about": "Part of a network of reactions for the thermal atomic layer deposition of Ni2Al3 on itself. The slab was cut from the crystal at rev-vdW-DF2's lattice (a = 4.023, c = 4.895 Å), and is 8.5 Å thick, with its lowest 56% of atoms held and Al outermost. In rev-vdW-DF2 it had the lowest surface energy of 27 endings of 9 low-index faces that aren't polar, each in its smallest cell, at chemical potentials midway between those of the film's equilibria with its two neighbouring solids. In rev-vdW-DF2's tests of this slab with Cl, CO and an adatom, a finer k-mesh than the energies' moved an energy of adsorption by up to 0.01 eV (0.9%), a wider cell (where the site was the same) by 0.01 eV (0.9%), and more held layers by 0.04 eV (2.9%), where the percentages are of those energies' mean size.", "method": "Plane-wave PAW DFT. rev-vdW-DF2 made the structures and vibrations, from starts that learned potentials proposed, and r²SCAN+rVV10, optB88-vdW and RPBE are single points on those structures. optB88-vdW is close kin to rev-vdW-DF2, so their agreement shows little, and RPBE has no dispersion, so it binds large fragments too weakly. A star marks what is adsorbed. Each fragment is alone in its cell on a clean face, where a film that grows is crowded and rough. Energies are electronic, with no zero-point energy unless they say so. The slab is Al60Ni30, with its lowest 50 atoms held, in a cell of 1.21 nm² by 27.5 Å, with a dipole correction. Its k-mesh is 2×2 shifted for structures and 3×3 for energies, which are extrapolated from a Gaussian smearing of 0.2 eV. Each energy had a search for lower electronic states. rev-vdW-DF2's also tested for a magnet, and the other methods have spin only where it found one. Free molecules and solids were relaxed in rev-vdW-DF2 too, in cells and meshes of their own, and each method has one cutoff for them and the slab. Atoms count as bonded within 1.22 times the sum of their covalent radii plus 0.1 Å, and hollows of different stacking aren't told apart. Wavenumbers are with the slab held still, so by the reduced mass the stretch of a bond to one of its atoms is too low, by up to about half where that atom is much the lighter.", "search": "The learned potential PET-MAD relaxed 112 starts, which were made by docking it at random sites. It then tried 96 changes to the lowest. Another learned potential relaxed 144 more starts. DFT relaxed 5 of the proposed structures.", "known_errors": ["Against 9 binding energies of H, O and small molecules on Ru, Rh and Ir, derived from measurements, the mean absolute error was 0.33 eV (29% of the mean size) in rev-vdW-DF2, 0.49 (43%) in r²SCAN+rVV10, 0.33 (29%) in optB88-vdW and 0.29 (25%) in RPBE. In rev-vdW-DF2, all of them were too strong. RPBE's error is mostly that of NH₃ and two alkanes, which it binds too weakly or not at all. In rev-vdW-DF2, 7 differences between them of over 0.2 eV (0.61 on average) were 25% off, and 100% had the right sign. So rev-vdW-DF2 missed our pass mark (0.2 eV and 25%, with differences under 50% off and 85% right in sign). Trends between faces are barely tested. No measured case had a halogen, a precursor or a large ligand, or was on Mo or a compound.", "In all 26 whole reactions that were checked against tabulated enthalpies (of metal halides, carbonyls and RuO₄), all four methods put the way from the gaseous precursor to the film too far uphill, by a mean 1.6 to 1.9 eV a molecule (47% to 57% of the mean size). Their spread doesn't show this error, and how it's shared among the steps is unknown.", "A random 75 early fragments were searched again, about three times as hard and from another seed. In rev-vdW-DF2 that found a state over 0.1 eV lower (3% of a mean formation energy) in 6 of them, by at most 0.8 eV. The larger ones among them had had about 50 to 65 starts on PET-MAD, where later ones have 112."], "first_starts_that_became_something_else_on_PET-MAD": {"NiH(CH3NC(CH3)NCH)*": 2, "Ni* + CH3NC(CH3)NCH2*": 1}, "formation_energy_eV": {"reaction": "Ni(solid) + 4 CH4(g) + 2 NH3(g) → Ni(CH3NC(CH3)NCH2)* + 7 H2(g)", "rev-vdW-DF2": 2.22, "r²SCAN+rVV10": 2.89, "optB88-vdW": 1.97, "RPBE": 4.04, "range": "2.07 eV, 74% of their mean size (0.92 eV without RPBE)", "signs": "agree"}, "in_rev-vdW-DF2": {"bonded": "Ni to 4 Al; C to 1 Al; N to 1 Al (×2)", "bonds_to_the_slab_Å": {"Ni1–Al(s)": [2.33, 2.36, 2.39, 2.41], "C2–Al(s)": [2.08], "N5–Al(s)": [2.01], "N11–Al(s)": [1.97]}, "own_bonds_Å": {"C2–N5": 1.46, "N5–C6": 1.32, "C6–C7": 1.51, "Ni1–N11": 2.14, "C6–N11": 1.39, "N11–C12": 1.47}, "bader_charge_e": -3.12, "bader_charges_e": {"Ni1": -1.52, "C2": -0.26, "N5": -1.37, "C6": 0.95, "C7": 0.01, "N11": -1.3, "C12": 0.31}, "work_function_eV": {"clean": 3.87, "with_it": 3.33}, "largest_move_of_a_slab_atom_Å": 0.39, "poses_and_their_eV_above_it_on_the_structures_mesh": [["Ni to 4 Al; C to 1 Al; N to 1 Al (×2)", 0.0], ["Ni to 4 Al; C to 1 Al; N to 1 Al", 0.02], ["Ni to 4 Al and 1 Ni; C to 1 Al; N to 1 Al", 0.25], ["Ni to 4 Al and 1 Ni; C to 1 Al; N to 1 Al (×2)", 0.4], ["Ni to 4 Al; C to 1 Al; N to 2 Al", 0.54]], "structure_Å": "Ni1 0.00 0.00 1.40; C2 -4.39 -0.35 2.09; H3 -4.18 0.36 2.91; H4 -5.37 -0.82 2.25; N5 -3.34 -1.36 1.93; C6 -2.23 -1.27 2.63; C7 -2.18 -0.56 3.96; H8 -1.31 -0.88 4.54; H9 -3.09 -0.75 4.54; H10 -2.10 0.53 3.81; N11 -1.05 -1.74 2.07; C12 -0.20 -2.61 2.90; H13 0.70 -2.89 2.33; H14 0.14 -2.13 3.83; H15 -0.74 -3.54 3.17; Al(s) 1.73 -0.94 0.01; Al(s) -1.59 1.03 -0.06; Al(s) 1.06 1.65 0.09; Al(s) -0.90 -1.71 0.10; Al(s) -4.33 0.48 0.18; Al(s) -3.66 -2.34 0.20"}, "run_times": ["a search for a fragment's poses with the learned potential PET-MAD (105 atoms): 1,821 s on 16 vCPUs (Intel Xeon).", "relaxations with a learned potential, and not DFT (105 atoms): 30 s on one shared H100.", "rev-vdW-DF2 relaxation of a slab, 6 runs (90 to 105 atoms): 31 to 544 s each on 16 vCPUs (AMD EPYC, Intel Xeon).", "rev-vdW-DF2 single point on a slab, with a search for lower electronic states, 4 runs (90 to 105 atoms): 22 to 713 s each on 16 vCPUs (AMD EPYC, Intel Xeon).", "r²SCAN+rVV10 single point on a slab, with a search for lower electronic states, 2 runs (90 to 105 atoms): 209 to 283 s each on 16 vCPUs (Intel Xeon).", "optB88-vdW single point on a slab, with a search for lower electronic states, 2 runs (90 to 105 atoms): 109 to 123 s each on 16 vCPUs (Intel Xeon).", "RPBE single point on a slab, with a search for lower electronic states, 2 runs (90 to 105 atoms): 143 to 205 s each on 16 vCPUs (Intel Xeon).", "rev-vdW-DF2 force constants of an adsorbate by finite differences in the DFT code, 3 runs (105 atoms): 621 to 1,685 s each on 16 vCPUs (Intel Xeon)."]}